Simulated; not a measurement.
{"material": "amorphous Ca₀.₆Ta₀.₄O₁.₆ on GaN", "family": "amorphous insulators on GaN and silicon carbide", "design": {"channel": "GaN", "host": "Ca", "guest": "Ta", "share": 0.4, "nitrogen": 0}, "what": "one periodic stack of amorphous Ca₀.₆Ta₀.₄O₁.₆ and GaN(0001), with two interfaces", "formula": "Ca24Ga120Ta16H18N120O73", "method": "Quenched from the melt with the learned potential PET-MAD, and partly relaxed in r²SCAN with the channel's inner planes held. The barriers use this stack's line-up, HSE06 edges for the channel, and dielectric-dependent PBE0 edges for the vibrating glass. The channel is two mirrored halves, whose backs are capped with hydrogen and face each other across a gap.", "check_against_measurements": {"summary": "Barriers for holes were compared with 18 photoemission values from three groups, mostly of simple oxides on GaN. A change of insulator within one group's values was 0.63 eV off, against 1.03 eV for predicting no change, but among the metal oxides alone it was hardly better than predicting no change. Barriers for electrons failed the same check (1.6 eV off, no better than no change), and oxynitrides, the interface's own dipole and the other properties are unchecked.", "properties": {"barrier for holes": {"bar": "missed, with an error in a change of 0.63 eV, where 0.5 was allowed and predicting no change gives 1.03", "least_change_taken_as_resolved": "0.65 eV"}}, "failed": {"barrier for electrons": "an error in a change of 1.63 eV, against a bar of 0.50 and 1.60 for predicting no change"}}, "known_limit": "Against 12 measured cases on GaN and SiC, ten of this method's conduction edges were within about 0.8 eV, as often high as low. MgO's was about 3 eV too low, and that of an oxide of Al and Ti 1.5 eV too high. So a change in the barrier for electrons between insulators was no better than predicting none.", "caveats": ["By our own rule, a cell is partly crystallised if its cations' strongest Bragg peak is over half a perfect crystal's. Glassy ones have 0.15 to 0.4 of it, and some lie between.", "The hybrid's gaps of these glasses can miss those of real films by about 2 eV either way. Silica's is 9.9 eV against a measured 8.9 (Afanas'ev and Stesmans, 2000), and MgO's barriers on GaN are 2.3 eV for holes and 0.1 for electrons, against a measured 1.2 and 2.8 (Supardan and colleagues, 2019)."], "quench_ps": 13.8, "partly_crystallised": false, "strongest_bragg_peak_of_the_cations": 0.204, "barriers_ev": {"electrons": 1.607, "holes": 1.677}, "r2scan_gap_at_one_k_point_ev": 2.415, "largest_force_left_ev_angstrom": 0.35, "structure_from_learned_potential": {"lattice_angstrom": [[9.567, 5.524, 0.0], [-9.567, 5.524, 0.0], [0.0, 0.0, 49.953]], "sites_fractional": [["Ga", 0.9901, 0.4973, 0.5625], ["Ga", 0.168, 0.8284, 0.5624], ["Ga", 0.0031, 0.9979, 0.5596], ["Ga", 0.1578, 0.3289, 0.559], ["Ga", 0.3236, 0.656, 0.563], ["Ga", 0.3287, 0.1655, 0.5628], ["Ga", 0.4965, 0.4955, 0.5644], ["Ga", 0.6631, 0.832, 0.5545], ["Ga", 0.4997, 0.006, 0.5617], ["Ga", 0.664, 0.3341, 0.5627], ["Ga", 0.8301, 0.676, 0.5644], ["Ga", 0.8306, 0.1563, 0.5632], ["N", 0.1624, 0.6594, 0.5487], ["N", 0.3314, 0.0012, 0.5493], ["N", 0.1666, 0.1667, 0.5475], ["N", 0.3305, 0.4962, 0.5495], ["N", 0.4929, 0.8309, 0.5503], ["N", 0.4953, 0.3302, 0.5495], ["N", 0.6595, 0.6629, 0.5487], ["N", 0.8337, 0.9944, 0.5471], ["N", 0.6679, 0.1671, 0.5493], ["N", 0.8268, 0.5052, 0.5497], ["N", 0.0026, 0.8304, 0.5491], ["N", 0.9896, 0.3286, 0.5487], ["Ga", 0.1656, 0.6653, 0.51], ["Ga", 0.3325, 0.0006, 0.5101], ["Ga", 0.1678, 0.1669, 0.5091], ["Ga", 0.334, 0.5, 0.5102], ["Ga", 0.4969, 0.8329, 0.5094], ["Ga", 0.4993, 0.3326, 0.5105], ["Ga", 0.6662, 0.6637, 0.5094], ["Ga", 0.8351, 0.0014, 0.5084], ["Ga", 0.6675, 0.1676, 0.5103], ["Ga", 0.8324, 0.5008, 0.5106], ["Ga", 0.0002, 0.8317, 0.5101], ["Ga", 0.9979, 0.3331, 0.5098], ["N", 0.0, 0.5, 0.4969], ["N", 0.1667, 0.8333, 0.4969], ["N", 0.0, 0.0, 0.4969], ["N", 0.1667, 0.3333, 0.4969], ["N", 0.3333, 0.6667, 0.4969], ["N", 0.3333, 0.1667, 0.4969], ["N", 0.5, 0.5, 0.4969], ["N", 0.6667, 0.8333, 0.4969], ["N", 0.5, 0.0, 0.4969], ["N", 0.6667, 0.3333, 0.4969], ["N", 0.8333, 0.6667, 0.4969], ["N", 0.8333, 0.1667, 0.4969], ["Ga", 0.0, 0.5, 0.4577], ["Ga", 0.1667, 0.8333, 0.4577], ["Ga", 0.0, 0.0, 0.4577], ["Ga", 0.1667, 0.3333, 0.4577], ["Ga", 0.3333, 0.6667, 0.4577], ["Ga", 0.3333, 0.1667, 0.4577], ["Ga", 0.5, 0.5, 0.4577], ["Ga", 0.6667, 0.8333, 0.4577], ["Ga", 0.5, 0.0, 0.4577], ["Ga", 0.6667, 0.3333, 0.4577], ["Ga", 0.8333, 0.6667, 0.4577], ["Ga", 0.8333, 0.1667, 0.4577], ["N", 0.1667, 0.6667, 0.4449], ["N", 0.3333, 1.0, 0.4449], ["N", 0.1667, 0.1667, 0.4449], ["N", 0.3333, 0.5, 0.4449], ["N", 0.5, 0.8333, 0.4449], ["N", 0.5, 0.3333, 0.4449], ["N", 0.6667, 0.6667, 0.4449], ["N", 0.8333, 1.0, 0.4449], ["N", 0.6667, 0.1667, 0.4449], ["N", 0.8333, 0.5, 0.4449], ["N", 0.0, 0.8333, 0.4449], ["N", 1.0, 0.3333, 0.4449], ["Ga", 0.1667, 0.6667, 0.4057], ["Ga", 0.3333, 1.0, 0.4057], ["Ga", 0.1667, 0.1667, 0.4057], ["Ga", 0.3333, 0.5, 0.4057], ["Ga", 0.5, 0.8333, 0.4057], ["Ga", 0.5, 0.3333, 0.4057], ["Ga", 0.6667, 0.6667, 0.4057], ["Ga", 0.8333, 1.0, 0.4057], ["Ga", 0.6667, 0.1667, 0.4057], ["Ga", 0.8333, 0.5, 0.4057], ["Ga", 0.0, 0.8333, 0.4057], ["Ga", 1.0, 0.3333, 0.4057], ["N", 0.0, 0.5, 0.3929], ["N", 0.1667, 0.8333, 0.3929], ["N", 0.0, 0.0, 0.3929], ["N", 0.1667, 0.3333, 0.3929], ["N", 0.3333, 0.6667, 0.3929], ["N", 0.3333, 0.1667, 0.3929], ["N", 0.5, 0.5, 0.3929], ["N", 0.6667, 0.8333, 0.3929], ["N", 0.5, 0.0, 0.3929], ["N", 0.6667, 0.3333, 0.3929], ["N", 0.8333, 0.6667, 0.3929], ["N", 0.8333, 0.1667, 0.3929], ["Ga", 0.0, 0.5, 0.3537], ["Ga", 0.1667, 0.8333, 0.3537], ["Ga", 0.0, 0.0, 0.3537], ["Ga", 0.1667, 0.3333, 0.3537], ["Ga", 0.3333, 0.6667, 0.3537], ["Ga", 0.3333, 0.1667, 0.3537], ["Ga", 0.5, 0.5, 0.3537], ["Ga", 0.6667, 0.8333, 0.3537], ["Ga", 0.5, 0.0, 0.3537], ["Ga", 0.6667, 0.3333, 0.3537], ["Ga", 0.8333, 0.6667, 0.3537], ["Ga", 0.8333, 0.1667, 0.3537], ["N", 0.1667, 0.6667, 0.3409], ["N", 0.3333, 1.0, 0.3409], ["N", 0.1667, 0.1667, 0.3409], ["N", 0.3333, 0.5, 0.3409], ["N", 0.5, 0.8333, 0.3409], ["N", 0.5, 0.3333, 0.3409], ["N", 0.6667, 0.6667, 0.3409], ["N", 0.8333, 1.0, 0.3409], ["N", 0.6667, 0.1667, 0.3409], ["N", 0.8333, 0.5, 0.3409], ["N", 0.0, 0.8333, 0.3409], ["N", 1.0, 0.3333, 0.3409], ["H", 0.3333, 1.0, 0.3205], ["H", 0.1667, 0.1667, 0.3205], ["H", 0.3333, 0.5, 0.3205], ["H", 0.5, 0.8333, 0.3205], ["H", 0.6667, 0.6667, 0.3205], ["H", 0.6667, 0.1667, 0.3205], ["H", 0.8333, 0.5, 0.3205], ["H", 0.0, 0.8333, 0.3205], ["H", 1.0, 0.3333, 0.3205], ["Ga", 0.9999, 0.5003, 0.0067], ["Ga", 0.1717, 0.8341, 0.9991], ["Ga", 0.9998, 0.0028, 0.0007], ["Ga", 0.1689, 0.3333, 0.0017], ["Ga", 0.3386, 0.6684, 0.9986], ["Ga", 0.3358, 0.1674, 0.0], ["Ga", 0.5052, 0.5005, 0.997], ["Ga", 0.6685, 0.8337, 0.9989], ["Ga", 0.4962, 0.998, 0.0002], ["Ga", 0.6666, 0.3339, 0.9977], ["Ga", 0.8359, 0.6722, 0.9984], ["Ga", 0.83, 0.1633, 0.002], ["N", 0.1696, 0.6659, 0.0127], ["N", 0.3325, 0.9991, 0.0137], ["N", 0.1664, 0.1665, 0.0137], ["N", 0.3369, 0.5013, 0.0118], ["N", 0.5029, 0.8341, 0.0127], ["N", 0.5036, 0.3358, 0.0125], ["N", 0.6686, 0.6667, 0.0122], ["N", 0.8326, 0.9982, 0.0138], ["N", 0.6642, 0.1668, 0.0126], ["N", 0.8342, 0.5042, 0.0121], ["N", 0.004, 0.8356, 0.0118], ["N", 0.9997, 0.3331, 0.0137], ["Ga", 0.1694, 0.6687, 0.0524], ["Ga", 0.3335, 0.0003, 0.052], ["Ga", 0.1669, 0.166, 0.0523], ["Ga", 0.3353, 0.501, 0.0512], ["Ga", 0.5012, 0.8338, 0.0516], ["Ga", 0.5005, 0.3342, 0.0512], ["Ga", 0.6664, 0.6664, 0.0511], ["Ga", 0.8328, 0.9986, 0.0523], ["Ga", 0.6654, 0.1668, 0.0517], ["Ga", 0.8309, 0.5005, 0.0521], ["Ga", 0.0006, 0.8335, 0.0513], ["Ga", 0.0001, 0.3319, 0.0531], ["N", 0.0, 0.5, 0.0648], ["N", 0.1667, 0.8333, 0.0648], ["N", 0.0, 0.0, 0.0648], ["N", 0.1667, 0.3333, 0.0648], ["N", 0.3333, 0.6667, 0.0648], ["N", 0.3333, 0.1667, 0.0648], ["N", 0.5, 0.5, 0.0648], ["N", 0.6667, 0.8333, 0.0648], ["N", 0.5, 0.0, 0.0648], ["N", 0.6667, 0.3333, 0.0648], ["N", 0.8333, 0.6667, 0.0648], ["N", 0.8333, 0.1667, 0.0648], ["Ga", 0.0, 0.5, 0.104], ["Ga", 0.1667, 0.8333, 0.104], ["Ga", 0.0, 0.0, 0.104], ["Ga", 0.1667, 0.3333, 0.104], ["Ga", 0.3333, 0.6667, 0.104], ["Ga", 0.3333, 0.1667, 0.104], ["Ga", 0.5, 0.5, 0.104], ["Ga", 0.6667, 0.8333, 0.104], ["Ga", 0.5, 0.0, 0.104], ["Ga", 0.6667, 0.3333, 0.104], ["Ga", 0.8333, 0.6667, 0.104], ["Ga", 0.8333, 0.1667, 0.104], ["N", 0.1667, 0.6667, 0.1168], ["N", 0.3333, 1.0, 0.1168], ["N", 0.1667, 0.1667, 0.1168], ["N", 0.3333, 0.5, 0.1168], ["N", 0.5, 0.8333, 0.1168], ["N", 0.5, 0.3333, 0.1168], ["N", 0.6667, 0.6667, 0.1168], ["N", 0.8333, 1.0, 0.1168], ["N", 0.6667, 0.1667, 0.1168], ["N", 0.8333, 0.5, 0.1168], ["N", 0.0, 0.8333, 0.1168], ["N", 1.0, 0.3333, 0.1168], ["Ga", 0.1667, 0.6667, 0.156], ["Ga", 0.3333, 1.0, 0.156], ["Ga", 0.1667, 0.1667, 0.156], ["Ga", 0.3333, 0.5, 0.156], ["Ga", 0.5, 0.8333, 0.156], ["Ga", 0.5, 0.3333, 0.156], ["Ga", 0.6667, 0.6667, 0.156], ["Ga", 0.8333, 1.0, 0.156], ["Ga", 0.6667, 0.1667, 0.156], ["Ga", 0.8333, 0.5, 0.156], ["Ga", 0.0, 0.8333, 0.156], ["Ga", 1.0, 0.3333, 0.156], ["N", 0.0, 0.5, 0.1688], ["N", 0.1667, 0.8333, 0.1688], ["N", 0.0, 0.0, 0.1688], ["N", 0.1667, 0.3333, 0.1688], ["N", 0.3333, 0.6667, 0.1688], ["N", 0.3333, 0.1667, 0.1688], ["N", 0.5, 0.5, 0.1688], ["N", 0.6667, 0.8333, 0.1688], ["N", 0.5, 0.0, 0.1688], ["N", 0.6667, 0.3333, 0.1688], ["N", 0.8333, 0.6667, 0.1688], ["N", 0.8333, 0.1667, 0.1688], ["Ga", 0.0, 0.5, 0.208], ["Ga", 0.1667, 0.8333, 0.208], ["Ga", 0.0, 0.0, 0.208], ["Ga", 0.1667, 0.3333, 0.208], ["Ga", 0.3333, 0.6667, 0.208], ["Ga", 0.3333, 0.1667, 0.208], ["Ga", 0.5, 0.5, 0.208], ["Ga", 0.6667, 0.8333, 0.208], ["Ga", 0.5, 0.0, 0.208], ["Ga", 0.6667, 0.3333, 0.208], ["Ga", 0.8333, 0.6667, 0.208], ["Ga", 0.8333, 0.1667, 0.208], ["N", 0.1667, 0.6667, 0.2208], ["N", 0.3333, 1.0, 0.2208], ["N", 0.1667, 0.1667, 0.2208], ["N", 0.3333, 0.5, 0.2208], ["N", 0.5, 0.8333, 0.2208], ["N", 0.5, 0.3333, 0.2208], ["N", 0.6667, 0.6667, 0.2208], ["N", 0.8333, 1.0, 0.2208], ["N", 0.6667, 0.1667, 0.2208], ["N", 0.8333, 0.5, 0.2208], ["N", 0.0, 0.8333, 0.2208], ["N", 1.0, 0.3333, 0.2208], ["H", 0.3333, 1.0, 0.2412], ["H", 0.1667, 0.1667, 0.2412], ["H", 0.3333, 0.5, 0.2412], ["H", 0.5, 0.8333, 0.2412], ["H", 0.6667, 0.6667, 0.2412], ["H", 0.6667, 0.1667, 0.2412], ["H", 0.8333, 0.5, 0.2412], ["H", 0.0, 0.8333, 0.2412], ["H", 1.0, 0.3333, 0.2412], ["Ta", 0.9961, 0.1812, 0.9435], ["Ta", 0.7882, 0.4593, 0.7956], ["O", 0.5333, 0.8207, 0.634], ["O", 0.0216, 0.0199, 0.5957], ["Ta", 0.8283, 0.8268, 0.9386], ["O", 0.9734, 0.4959, 0.5986], ["O", 0.3506, 0.4715, 0.8455], ["O", 0.8976, 0.8161, 0.862], ["Ca", 0.6654, 0.1569, 0.9421], ["Ca", 0.4596, 0.5868, 0.6337], ["Ta", 0.4222, 0.3995, 0.8788], ["O", 0.2126, 0.9305, 0.8558], ["Ta", 0.6031, 0.394, 0.6847], ["Ca", 0.8867, 0.2737, 0.8446], ["Ca", 0.422, 0.0956, 0.8805], ["O", 0.8192, 0.0098, 0.9206], ["O", 0.6368, 0.4908, 0.7922], ["O", 0.6512, 0.1324, 0.8954], ["Ta", 0.2756, 0.7163, 0.72], ["O", 0.3251, 0.6755, 0.8185], ["O", 0.303, 0.1688, 0.6012], ["O", 0.8381, 0.1562, 0.9658], ["O", 0.3546, 0.4757, 0.9034], ["O", 0.3236, 0.1648, 0.9646], ["Ca", 0.818, 0.5321, 0.6193], ["O", 0.8454, 0.0791, 0.8676], ["O", 0.6868, 0.827, 0.9624], ["O", 0.0845, 0.4212, 0.8185], ["O", 0.5009, 0.4902, 0.6003], ["O", 0.6943, 0.3448, 0.9621], ["O", 0.7004, 0.6938, 0.9155], ["O", 0.7324, 0.3261, 0.7686], ["Ca", 0.5205, 0.3255, 0.7592], ["O", 0.6566, 0.3284, 0.5992], ["O", 0.2968, 0.9381, 0.9138], ["O", 0.6848, 0.1017, 0.6658], ["O", 0.4969, 0.0084, 0.5992], ["O", 0.1168, 0.1695, 0.9184], ["O", 0.1447, 0.3105, 0.9649], ["Ca", 0.162, 0.9694, 0.7801], ["O", 0.6734, 0.7399, 0.8223], ["Ta", 0.8128, 0.2791, 0.6777], ["Ca", 0.3042, 0.0967, 0.7097], ["Ca", 0.0445, 0.0535, 0.8782], ["O", 0.0718, 0.108, 0.7765], ["O", 0.9257, 0.5406, 0.9019], ["O", 0.6059, 0.5296, 0.8626], ["Ta", 0.1829, 0.26, 0.7555], ["O", 0.9748, 0.3314, 0.9264], ["O", 0.9114, 0.2471, 0.7047], ["Ta", 0.3483, 0.8399, 0.9391], ["Ta", 0.2163, 0.529, 0.8431], ["O", 0.3618, 0.4067, 0.7678], ["O", 0.3159, 0.8547, 0.6495], ["Ca", 0.1683, 0.5882, 0.7813], ["O", 0.0884, 0.6136, 0.7274], ["O", 0.2657, 0.8762, 0.8017], ["O", 0.1207, 0.3038, 0.5956], ["Ca", 0.8259, 0.9183, 0.6186], ["Ta", 0.706, 0.7261, 0.857], ["Ca", 0.4949, 0.6634, 0.933], ["Ta", 0.301, 0.8495, 0.8369], ["O", 0.5031, 0.3357, 0.9051], ["O", 0.2112, 0.6522, 0.9182], ["O", 0.0249, 0.0823, 0.6461], ["O", 0.4787, 0.9881, 0.9634], ["O", 0.0763, 0.4109, 0.8727], ["O", 0.7999, 0.0868, 0.5971], ["Ca", 0.9131, 0.3883, 0.7384], ["O", 0.6139, 0.8111, 0.8742], ["O", 0.4752, 0.9706, 0.8493], ["O", 0.207, 0.2568, 0.7168], ["O", 0.8193, 0.7161, 0.5997], ["O", 0.9665, 0.5949, 0.7848], ["O", 0.3542, 0.6786, 0.7493], ["Ca", 0.4882, 0.3179, 0.6259], ["O", 0.8499, 0.6972, 0.9611], ["O", 0.3068, 0.1359, 0.7526], ["O", 0.7198, 0.3671, 0.6542], ["O", 0.9836, 0.0091, 0.963], ["Ca", 0.3975, 0.5134, 0.7239], ["O", 0.3456, 0.9053, 0.7115], ["Ta", 0.6942, 0.9909, 0.8918], ["O", 0.5131, 0.5046, 0.9605], ["Ca", 0.6951, 0.1707, 0.6204], ["O", 0.3221, 0.6464, 0.6015], ["O", 0.3526, 0.6928, 0.9624], ["O", 0.5141, 0.8749, 0.9186], ["Ca", 0.6948, 0.492, 0.9325], ["O", 0.188, 0.6754, 0.8603], ["Ca", 0.1186, 0.4666, 0.6217], ["Ta", 0.0593, 0.492, 0.9051], ["O", 0.4497, 0.2257, 0.6759], ["O", 0.9667, 0.3489, 0.6545], ["Ca", 0.4845, 0.5584, 0.8053], ["O", 0.0992, 0.3721, 0.7567], ["O", 0.7507, 0.3707, 0.7043], ["O", 0.787, 0.3811, 0.8281], ["O", 0.5895, 0.5177, 0.6609], ["Ca", 0.1691, 0.9933, 0.9412], ["Ca", 0.4932, 0.8923, 0.6748], ["Ca", 0.3377, 0.3278, 0.9392], ["O", 0.984, 0.8801, 0.9145], ["Ca", 0.0888, 0.2527, 0.6782], ["O", 0.1943, 0.8277, 0.9629], ["Ca", 0.0583, 0.7696, 0.8848], ["Ta", 0.3724, 0.8354, 0.6165], ["O", 0.5423, 0.4295, 0.7179], ["Ta", 0.1499, 0.1808, 0.6175], ["O", 0.2163, 0.8199, 0.597], ["O", 0.3498, 0.6491, 0.6936], ["O", 0.2932, 0.2169, 0.8693], ["O", 0.255, 0.3423, 0.6417]]}, "structure_after_r2scan": {"lattice_angstrom": [[9.567, 5.524, 0.0], [-9.567, 5.524, 0.0], [0.0, 0.0, 49.953]], "sites_fractional": [["Ga", 0.9893, 0.4996, 0.5629], ["Ga", 0.1707, 0.8312, 0.5627], ["Ga", 0.0029, 0.9994, 0.5596], ["Ga", 0.1587, 0.3317, 0.5596], ["Ga", 0.3255, 0.6587, 0.5629], ["Ga", 0.3279, 0.1666, 0.5622], ["Ga", 0.4962, 0.4973, 0.5632], ["Ga", 0.6636, 0.8323, 0.5549], ["Ga", 0.5019, 0.0096, 0.5614], ["Ga", 0.6638, 0.3373, 0.563], ["Ga", 0.83, 0.6795, 0.5636], ["Ga", 0.8322, 0.1601, 0.5629], ["N", 0.163, 0.6614, 0.5491], ["N", 0.3327, 0.003, 0.5491], ["N", 0.1661, 0.1693, 0.5475], ["N", 0.3298, 0.4983, 0.5492], ["N", 0.494, 0.8334, 0.5504], ["N", 0.4952, 0.3309, 0.5492], ["N", 0.6594, 0.6641, 0.5479], ["N", 0.8333, 0.9962, 0.5474], ["N", 0.6695, 0.1711, 0.5493], ["N", 0.827, 0.5075, 0.5497], ["N", 0.0051, 0.8332, 0.5491], ["N", 0.9915, 0.3322, 0.5489], ["Ga", 0.1655, 0.6654, 0.5103], ["Ga", 0.3326, 0.0007, 0.5101], ["Ga", 0.1677, 0.1675, 0.5091], ["Ga", 0.3335, 0.5, 0.5101], ["Ga", 0.497, 0.8331, 0.5095], ["Ga", 0.4995, 0.3327, 0.5104], ["Ga", 0.6661, 0.6641, 0.5091], ["Ga", 0.835, 0.0015, 0.5086], ["Ga", 0.6678, 0.1684, 0.5103], ["Ga", 0.8324, 0.5011, 0.5107], ["Ga", 0.0008, 0.8322, 0.5101], ["Ga", 0.9983, 0.3337, 0.51], ["N", 0.0, 0.5, 0.4969], ["N", 0.1667, 0.8333, 0.4969], ["N", 0.0, 0.0, 0.4969], ["N", 0.1667, 0.3333, 0.4969], ["N", 0.3333, 0.6667, 0.4969], ["N", 0.3333, 0.1667, 0.4969], ["N", 0.5, 0.5, 0.4969], ["N", 0.6667, 0.8333, 0.4969], ["N", 0.5, 0.0, 0.4969], ["N", 0.6667, 0.3333, 0.4969], ["N", 0.8333, 0.6667, 0.4969], ["N", 0.8333, 0.1667, 0.4969], ["Ga", 0.0, 0.5, 0.4577], ["Ga", 0.1667, 0.8333, 0.4577], ["Ga", 0.0, 0.0, 0.4577], ["Ga", 0.1667, 0.3333, 0.4577], ["Ga", 0.3333, 0.6667, 0.4577], ["Ga", 0.3333, 0.1667, 0.4577], ["Ga", 0.5, 0.5, 0.4577], ["Ga", 0.6667, 0.8333, 0.4577], ["Ga", 0.5, 0.0, 0.4577], ["Ga", 0.6667, 0.3333, 0.4577], ["Ga", 0.8333, 0.6667, 0.4577], ["Ga", 0.8333, 0.1667, 0.4577], ["N", 0.1667, 0.6667, 0.4449], ["N", 0.3333, 1.0, 0.4449], ["N", 0.1667, 0.1667, 0.4449], ["N", 0.3333, 0.5, 0.4449], ["N", 0.5, 0.8333, 0.4449], ["N", 0.5, 0.3333, 0.4449], ["N", 0.6667, 0.6667, 0.4449], ["N", 0.8333, 1.0, 0.4449], ["N", 0.6667, 0.1667, 0.4449], ["N", 0.8333, 0.5, 0.4449], ["N", 0.0, 0.8333, 0.4449], ["N", 1.0, 0.3333, 0.4449], ["Ga", 0.1667, 0.6667, 0.4057], ["Ga", 0.3333, 1.0, 0.4057], ["Ga", 0.1667, 0.1667, 0.4057], ["Ga", 0.3333, 0.5, 0.4057], ["Ga", 0.5, 0.8333, 0.4057], ["Ga", 0.5, 0.3333, 0.4057], ["Ga", 0.6667, 0.6667, 0.4057], ["Ga", 0.8333, 1.0, 0.4057], ["Ga", 0.6667, 0.1667, 0.4057], ["Ga", 0.8333, 0.5, 0.4057], ["Ga", 0.0, 0.8333, 0.4057], ["Ga", 1.0, 0.3333, 0.4057], ["N", 0.0, 0.5, 0.3929], ["N", 0.1667, 0.8333, 0.3929], ["N", 0.0, 0.0, 0.3929], ["N", 0.1667, 0.3333, 0.3929], ["N", 0.3333, 0.6667, 0.3929], ["N", 0.3333, 0.1667, 0.3929], ["N", 0.5, 0.5, 0.3929], ["N", 0.6667, 0.8333, 0.3929], ["N", 0.5, 0.0, 0.3929], ["N", 0.6667, 0.3333, 0.3929], ["N", 0.8333, 0.6667, 0.3929], ["N", 0.8333, 0.1667, 0.3929], ["Ga", 0.0, 0.5, 0.3537], ["Ga", 0.1667, 0.8333, 0.3537], ["Ga", 0.0, 0.0, 0.3537], ["Ga", 0.1667, 0.3333, 0.3537], ["Ga", 0.3333, 0.6667, 0.3537], ["Ga", 0.3333, 0.1667, 0.3537], ["Ga", 0.5, 0.5, 0.3537], ["Ga", 0.6667, 0.8333, 0.3537], ["Ga", 0.5, 0.0, 0.3537], ["Ga", 0.6667, 0.3333, 0.3537], ["Ga", 0.8333, 0.6667, 0.3537], ["Ga", 0.8333, 0.1667, 0.3537], ["N", 0.1667, 0.6667, 0.3409], ["N", 0.3333, 1.0, 0.3409], ["N", 0.1667, 0.1667, 0.3409], ["N", 0.3333, 0.5, 0.3409], ["N", 0.5, 0.8333, 0.3409], ["N", 0.5, 0.3333, 0.3409], ["N", 0.6667, 0.6667, 0.3409], ["N", 0.8333, 1.0, 0.3409], ["N", 0.6667, 0.1667, 0.3409], ["N", 0.8333, 0.5, 0.3409], ["N", 0.0, 0.8333, 0.3409], ["N", 1.0, 0.3333, 0.3409], ["H", 0.3333, 1.0, 0.3205], ["H", 0.1667, 0.1667, 0.3205], ["H", 0.3333, 0.5, 0.3205], ["H", 0.5, 0.8333, 0.3205], ["H", 0.6667, 0.6667, 0.3205], ["H", 0.6667, 0.1667, 0.3205], ["H", 0.8333, 0.5, 0.3205], ["H", 0.0, 0.8333, 0.3205], ["H", 1.0, 0.3333, 0.3205], ["Ga", 0.9994, 0.5001, 0.0064], ["Ga", 0.1705, 0.8328, 0.9999], ["Ga", 0.9976, 0.0025, 0.0003], ["Ga", 0.1654, 0.3309, 0.0012], ["Ga", 0.3381, 0.6671, 0.999], ["Ga", 0.3355, 0.1676, 0.0002], ["Ga", 0.5029, 0.5004, 0.9972], ["Ga", 0.6666, 0.8328, 0.9983], ["Ga", 0.4953, 0.9969, 0.0003], ["Ga", 0.6662, 0.332, 0.9984], ["Ga", 0.8348, 0.6716, 0.9994], ["Ga", 0.8291, 0.1631, 0.0006], ["N", 0.1694, 0.6651, 0.0129], ["N", 0.3322, 0.999, 0.0137], ["N", 0.1648, 0.1655, 0.0135], ["N", 0.334, 0.4987, 0.0117], ["N", 0.5022, 0.8332, 0.0127], ["N", 0.5034, 0.3363, 0.0125], ["N", 0.667, 0.6669, 0.0122], ["N", 0.8307, 0.9984, 0.0132], ["N", 0.6641, 0.1649, 0.0126], ["N", 0.8337, 0.5037, 0.0124], ["N", 0.0033, 0.836, 0.012], ["N", 0.9974, 0.3318, 0.0133], ["Ga", 0.1692, 0.6684, 0.0525], ["Ga", 0.3336, 0.0005, 0.0521], ["Ga", 0.1666, 0.1659, 0.0521], ["Ga", 0.3346, 0.5003, 0.0512], ["Ga", 0.5013, 0.8338, 0.0515], ["Ga", 0.5005, 0.3343, 0.0512], ["Ga", 0.6659, 0.6665, 0.0512], ["Ga", 0.8324, 0.9988, 0.0519], ["Ga", 0.6657, 0.1663, 0.0516], ["Ga", 0.831, 0.5004, 0.0522], ["Ga", 0.0006, 0.834, 0.0514], ["Ga", 0.9997, 0.3315, 0.0528], ["N", 0.0, 0.5, 0.0648], ["N", 0.1667, 0.8333, 0.0648], ["N", 0.0, 0.0, 0.0648], ["N", 0.1667, 0.3333, 0.0648], ["N", 0.3333, 0.6667, 0.0648], ["N", 0.3333, 0.1667, 0.0648], ["N", 0.5, 0.5, 0.0648], ["N", 0.6667, 0.8333, 0.0648], ["N", 0.5, 0.0, 0.0648], ["N", 0.6667, 0.3333, 0.0648], ["N", 0.8333, 0.6667, 0.0648], ["N", 0.8333, 0.1667, 0.0648], ["Ga", 0.0, 0.5, 0.104], ["Ga", 0.1667, 0.8333, 0.104], ["Ga", 0.0, 0.0, 0.104], ["Ga", 0.1667, 0.3333, 0.104], ["Ga", 0.3333, 0.6667, 0.104], ["Ga", 0.3333, 0.1667, 0.104], ["Ga", 0.5, 0.5, 0.104], ["Ga", 0.6667, 0.8333, 0.104], ["Ga", 0.5, 0.0, 0.104], ["Ga", 0.6667, 0.3333, 0.104], ["Ga", 0.8333, 0.6667, 0.104], ["Ga", 0.8333, 0.1667, 0.104], ["N", 0.1667, 0.6667, 0.1168], ["N", 0.3333, 1.0, 0.1168], ["N", 0.1667, 0.1667, 0.1168], ["N", 0.3333, 0.5, 0.1168], ["N", 0.5, 0.8333, 0.1168], ["N", 0.5, 0.3333, 0.1168], ["N", 0.6667, 0.6667, 0.1168], ["N", 0.8333, 1.0, 0.1168], ["N", 0.6667, 0.1667, 0.1168], ["N", 0.8333, 0.5, 0.1168], ["N", 0.0, 0.8333, 0.1168], ["N", 1.0, 0.3333, 0.1168], ["Ga", 0.1667, 0.6667, 0.156], ["Ga", 0.3333, 1.0, 0.156], ["Ga", 0.1667, 0.1667, 0.156], ["Ga", 0.3333, 0.5, 0.156], ["Ga", 0.5, 0.8333, 0.156], ["Ga", 0.5, 0.3333, 0.156], ["Ga", 0.6667, 0.6667, 0.156], ["Ga", 0.8333, 1.0, 0.156], ["Ga", 0.6667, 0.1667, 0.156], ["Ga", 0.8333, 0.5, 0.156], ["Ga", 0.0, 0.8333, 0.156], ["Ga", 1.0, 0.3333, 0.156], ["N", 0.0, 0.5, 0.1688], ["N", 0.1667, 0.8333, 0.1688], ["N", 0.0, 0.0, 0.1688], ["N", 0.1667, 0.3333, 0.1688], ["N", 0.3333, 0.6667, 0.1688], ["N", 0.3333, 0.1667, 0.1688], ["N", 0.5, 0.5, 0.1688], ["N", 0.6667, 0.8333, 0.1688], ["N", 0.5, 0.0, 0.1688], ["N", 0.6667, 0.3333, 0.1688], ["N", 0.8333, 0.6667, 0.1688], ["N", 0.8333, 0.1667, 0.1688], ["Ga", 0.0, 0.5, 0.208], ["Ga", 0.1667, 0.8333, 0.208], ["Ga", 0.0, 0.0, 0.208], ["Ga", 0.1667, 0.3333, 0.208], ["Ga", 0.3333, 0.6667, 0.208], ["Ga", 0.3333, 0.1667, 0.208], ["Ga", 0.5, 0.5, 0.208], ["Ga", 0.6667, 0.8333, 0.208], ["Ga", 0.5, 0.0, 0.208], ["Ga", 0.6667, 0.3333, 0.208], ["Ga", 0.8333, 0.6667, 0.208], ["Ga", 0.8333, 0.1667, 0.208], ["N", 0.1667, 0.6667, 0.2208], ["N", 0.3333, 1.0, 0.2208], ["N", 0.1667, 0.1667, 0.2208], ["N", 0.3333, 0.5, 0.2208], ["N", 0.5, 0.8333, 0.2208], ["N", 0.5, 0.3333, 0.2208], ["N", 0.6667, 0.6667, 0.2208], ["N", 0.8333, 1.0, 0.2208], ["N", 0.6667, 0.1667, 0.2208], ["N", 0.8333, 0.5, 0.2208], ["N", 0.0, 0.8333, 0.2208], ["N", 1.0, 0.3333, 0.2208], ["H", 0.3333, 1.0, 0.2412], ["H", 0.1667, 0.1667, 0.2412], ["H", 0.3333, 0.5, 0.2412], ["H", 0.5, 0.8333, 0.2412], ["H", 0.6667, 0.6667, 0.2412], ["H", 0.6667, 0.1667, 0.2412], ["H", 0.8333, 0.5, 0.2412], ["H", 0.0, 0.8333, 0.2412], ["H", 1.0, 0.3333, 0.2412], ["Ta", 0.9913, 0.1834, 0.9408], ["Ta", 0.8379, 0.4489, 0.791], ["O", 0.5526, 0.8309, 0.6317], ["O", 0.0205, 0.0243, 0.5954], ["Ta", 0.8273, 0.8249, 0.9396], ["O", 0.968, 0.4983, 0.599], ["O", 0.3784, 0.4197, 0.8412], ["O", 0.902, 0.8058, 0.8664], ["Ca", 0.6557, 0.1498, 0.9405], ["Ca", 0.4748, 0.5956, 0.633], ["Ta", 0.4285, 0.369, 0.8802], ["O", 0.2368, 0.8674, 0.8581], ["Ta", 0.643, 0.4136, 0.6802], ["Ca", 0.9055, 0.2532, 0.8407], ["Ca", 0.4152, 0.0584, 0.8819], ["O", 0.8196, 0.0078, 0.9168], ["O", 0.7071, 0.5059, 0.7847], ["O", 0.6475, 0.1312, 0.8945], ["Ta", 0.2929, 0.7089, 0.7139], ["O", 0.3543, 0.643, 0.8199], ["O", 0.3005, 0.167, 0.5999], ["O", 0.8373, 0.1609, 0.9639], ["O", 0.3489, 0.4574, 0.8994], ["O", 0.328, 0.168, 0.9648], ["Ca", 0.8123, 0.5472, 0.6194], ["O", 0.8213, 0.0526, 0.8634], ["O", 0.681, 0.8264, 0.9615], ["O", 0.1143, 0.3881, 0.8144], ["O", 0.4969, 0.4937, 0.5989], ["O", 0.694, 0.338, 0.9629], ["O", 0.7048, 0.6859, 0.9158], ["O", 0.7709, 0.3074, 0.7661], ["Ca", 0.6049, 0.356, 0.7475], ["O", 0.6562, 0.3375, 0.5996], ["O", 0.2791, 0.9198, 0.9149], ["O", 0.7097, 0.1158, 0.6645], ["O", 0.5096, 0.0183, 0.599], ["O", 0.1204, 0.16, 0.9197], ["O", 0.135, 0.3048, 0.9646], ["Ca", 0.2793, 0.0116, 0.7817], ["O", 0.6781, 0.7102, 0.8285], ["Ta", 0.8425, 0.2849, 0.6792], ["Ca", 0.341, 0.097, 0.7057], ["Ca", 0.0096, 0.0385, 0.8825], ["O", 0.1639, 0.1247, 0.7769], ["O", 0.9749, 0.5325, 0.8902], ["O", 0.6197, 0.5034, 0.8681], ["Ta", 0.2547, 0.2648, 0.7523], ["O", 0.0052, 0.3345, 0.9199], ["O", 0.9307, 0.2359, 0.7054], ["Ta", 0.3429, 0.8316, 0.9403], ["Ta", 0.2422, 0.4738, 0.841], ["O", 0.432, 0.4267, 0.7628], ["O", 0.3375, 0.8641, 0.6493], ["Ca", 0.2238, 0.5709, 0.7811], ["O", 0.1065, 0.5816, 0.7131], ["O", 0.3156, 0.8615, 0.8061], ["O", 0.1289, 0.3156, 0.5966], ["Ca", 0.8247, 0.9293, 0.6189], ["Ta", 0.7093, 0.702, 0.8637], ["Ca", 0.4929, 0.6644, 0.9293], ["Ta", 0.3418, 0.8069, 0.8398], ["O", 0.4964, 0.319, 0.9101], ["O", 0.2309, 0.6463, 0.9181], ["O", 0.0283, 0.087, 0.6458], ["O", 0.4758, 0.9843, 0.9636], ["O", 0.0977, 0.358, 0.868], ["O", 0.8099, 0.1034, 0.5975], ["Ca", 0.9699, 0.3859, 0.739], ["O", 0.6054, 0.7786, 0.8793], ["O", 0.5107, 0.9366, 0.8559], ["O", 0.2314, 0.2237, 0.7146], ["O", 0.8148, 0.7266, 0.5981], ["O", 0.0173, 0.5565, 0.7768], ["O", 0.3662, 0.6855, 0.7456], ["Ca", 0.4785, 0.3206, 0.6247], ["O", 0.8434, 0.6932, 0.9621], ["O", 0.3888, 0.1642, 0.7483], ["O", 0.7801, 0.3995, 0.6555], ["O", 0.9766, 0.0035, 0.9627], ["Ca", 0.4683, 0.5656, 0.726], ["O", 0.3561, 0.8982, 0.7078], ["Ta", 0.6714, 0.9783, 0.8877], ["O", 0.507, 0.5063, 0.9605], ["Ca", 0.7106, 0.1926, 0.6204], ["O", 0.3283, 0.6522, 0.6015], ["O", 0.3559, 0.6898, 0.9627], ["O", 0.5094, 0.88, 0.9179], ["Ca", 0.6761, 0.4848, 0.9367], ["O", 0.2349, 0.6213, 0.8633], ["Ca", 0.1191, 0.4787, 0.6219], ["Ta", 0.1114, 0.495, 0.8965], ["O", 0.4857, 0.2455, 0.6732], ["O", 0.0021, 0.3557, 0.6572], ["Ca", 0.5386, 0.5276, 0.8053], ["O", 0.1652, 0.3732, 0.753], ["O", 0.7544, 0.3552, 0.7054], ["O", 0.822, 0.3763, 0.8246], ["O", 0.628, 0.5254, 0.653], ["Ca", 0.169, 0.9944, 0.9424], ["Ca", 0.5238, 0.9044, 0.6728], ["Ca", 0.3283, 0.3268, 0.9401], ["O", 0.9834, 0.8737, 0.9165], ["Ca", 0.1149, 0.2517, 0.679], ["O", 0.1904, 0.8216, 0.9637], ["Ca", 0.0657, 0.7668, 0.8884], ["Ta", 0.3859, 0.844, 0.6157], ["O", 0.6045, 0.4878, 0.7112], ["Ta", 0.1512, 0.1834, 0.6171], ["O", 0.2273, 0.8288, 0.5971], ["O", 0.4035, 0.6678, 0.6909], ["O", 0.3076, 0.1844, 0.8705], ["O", 0.2767, 0.3339, 0.6417]]}, "definitions": "The barrier for holes is the channel's valence edge less the insulator's, and that for electrons is the insulator's conduction edge less the channel's. By our own rule, the glass's valence edge passes over one filled level for every 20 anions, which in oxides usually puts it 0.2 to 0.7 eV under the highest, and with nitrogen can put it further. Its conduction edge passes over up to as many empty levels that are spread over fewer than ten atoms.", "run_times": ["r²SCAN and HSE06 on the channel's crystal (4 atoms): 11 s on 16 vCPUs (Intel Xeon).", "melt, quench and vibrations of the glass with PET-MAD, 6 runs (104 atoms): 1,670 to 2,508 s each on 4 vCPUs (AMD EPYC).", "r²SCAN relaxation of the glass in the DFT code, 6 runs (104 atoms): 257 to 1,081 s each on 16 vCPUs (AMD EPYC, Intel Xeon).", "levels of the glass in the DFT code, once with HSE06 and twice with dielectric-dependent PBE0, 6 runs (104 atoms): 251 to 654 s each on 16 vCPUs (AMD EPYC, Intel Xeon).", "melt and quench of the insulator on the channel with PET-MAD, 10 runs (281 atoms): 1,226 to 1,910 s each on 16 vCPUs (AMD EPYC, Intel Xeon).", "r²SCAN relaxation of the stack in the DFT code, 10 runs (371 atoms): 450 to 1,004 s each on 16 vCPUs (AMD EPYC, Intel Xeon)."]}